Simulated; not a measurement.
{"title": "an adsorbed AlF₂ taking F from the terrace, and leaving as AlF₃, on NiAl(110) with 4 F on the cell's terrace", "sort": "a metal adatom's uptake of a ligand, and its desorption", "process": "chemical etching, by neutral molecules or atoms in a vacuum, with no ions, light or solvent", "equation": "*AlF₂ + *F → AlF₃(g)", "notation": "A star marks an atom or group that is bound to the metal, and (g) one molecule in the gas. The adatom is written with every ligand that touches it, whether or not that also touches the terrace.", "surface": "NiAl(110), with one Al adatom as *AlF₂, and 4 further F on the terrace in each cell (4.3 per nm²). A learned potential relaxed 240 arrangements, and DFT 3 of the lowest that have just those ligands on the adatom, a further F near it and a whole terrace. The lowest that kept those ligands and the terrace in DFT is used, and another form may be lower.", "series": [{"series": "A metal's adatom takes a ligand from the terrace and desorbs (the element that it takes: F; the atoms of that element that it already has: 2; its other ligands, which are O atoms: 0; the atoms of that element on the cell's terrace: 4)", "what_changes": "the metal and its face", "here": "Al on NiAl(110)"}, {"series": "A metal's adatom takes a ligand from the terrace and desorbs (the metal and its face: Al on NiAl(110); the atoms of that element that it already has: 2; its other ligands, which are O atoms: 0; the atoms of that element on the cell's terrace: 4)", "what_changes": "the element that it takes", "here": "F"}, {"series": "A metal's adatom takes a ligand from the terrace and desorbs (the metal and its face: Al on NiAl(110); the element that it takes: F; its other ligands, which are O atoms: 0; the atoms of that element on the cell's terrace: 4)", "what_changes": "the atoms of that element that it already has", "here": 2}, {"series": "A metal's adatom takes a ligand from the terrace and desorbs (the metal and its face: Al on NiAl(110); the element that it takes: F; the atoms of that element that it already has: 2; its other ligands, which are O atoms: 0)", "what_changes": "the atoms of that element on the cell's terrace", "here": 4}], "method": {"slab": "The slab was cut from the bulk crystal, with 4 atomic layers. The lowest 2 are held at the bulk's places. For this record DFT relaxed all but the 32 held atoms of the slab's 71 (Al₃₃Ni₃₂F₆), in a periodic cell of 11.43 by 9.90 Å at 125° (0.92 nm²) that is 22.5 Å high.", "dft": "Plane-wave PAW DFT, with a cutoff of 570 eV (around which the plane waves fade out), a 3×3 mesh of k-points centred on Γ, Gaussian smearing of 0.2 eV and a dipole correction. Each gas is one molecule in a box, at the same cutoff. Structures were converged on r²SCAN+rVV10's own forces, to 0.03 eV/Å unless a doubt says otherwise, by our optimiser, in which a learned potential only chooses the next point. Each energy is then a single point with a search for lower electronic states, magnetic ones included. The values in rev-vdW-DF2 and RPBE are such single points on r²SCAN+rVV10's structures, and not those methods' own minima or saddles. RPBE has no dispersion term, so can put a state that dispersion binds, as it does a large adsorbed molecule, far too high. The values on a finer k-mesh are single points on the same structures.", "search": "Paths were searched with the potential PET-MAD (PET-MAD-S 1.6, learned from r²SCAN without spin), with D3(BJ) added. From 4 choices of reacting atoms it relaxed 379 poses with the bonds half made, tried to climb from 18 of them to saddles, and drove the bonds from 40 other starts, and found 51 paths, repeats included. The choices were of these sorts: with F pulled along the terrace; with F pulled off the terrace. 5 of the lowest paths were then tried in DFT. The record gives the lowest, preferring those without side reactions. Each saddle has a negative curvature in DFT, and was followed down on both sides. A lower path, or another reaction altogether, may exist. Beside those counts, a second search from 53 new starts, with another learned potential, offered DFT one further path.", "zero_point_terms": "They are harmonic, from the vibrations of 8 atoms at and around the reacting bonds, with all the others held.", "warnings": "The optimiser's points go through the program's interface for dynamics, which can warn of a trajectory's energy whenever the search jumps to an unrelated structure. A real change of electronic state at a given structure shows against its single point, and is then listed as a doubt."}, "known_errors": ["This sort of step hasn't been checked against measurements. In a related check of 14 measured bonds of H, O, Cl and I atoms to metals, r²SCAN+rVV10 overbound by a mean 12% (28% in the four with a halogen), where RPBE erred by 5%.", "In 25 such steps whose site and path were searched again, from other seeds and harder, the barrier moved by a mean 0.09 eV (16%). It fell by 0.1 to 0.2 eV in four, and rose by 0.1 to 0.5 eV in six. ", "Energies are electronic ones, extrapolated to no smearing, with no zero-point, thermal or entropy terms and no spin–orbit coupling. They hold for this slab and coverage, and the slab's size wasn't varied for this case.", "The adatom stands for one that a step edge, an ion or earlier etching has supplied, and the cost of making it isn't included. Real metals often etch through a thicker reacted layer, or as dimers and trimers, which weren't calculated."], "reacting_bonds": {"mechanism_searched": "The adatom binds one more F, which may also stay bound to the terrace. The path ends at the adsorbed AlF₃, if that has a minimum, and the desorption is then given only as an energy.", "bonds_to_form": ["Al65–F69"]}, "outcome": "One saddle was found on the path. The step's largest rise is from the path's end to the products apart. The barrier's saddle is that of the approach across the terrace, with the new bond's atoms still 3.1 Å apart. At the path's end the new ligand is on 1 terrace atom.", "values": [{"quantity": "barrier", "definition": "The energy of the saddle less that of the surface before the step.", "eV": {"r²SCAN+rVV10": 0.05, "rev-vdW-DF2": -0.02, "RPBE": -0.11, "r²SCAN+rVV10 on a finer k-mesh": 0.05}, "agreement": "The slab's 2 methods with dispersion lie on both sides of zero, and span 0.07 eV. RPBE, without dispersion, has the opposite sign to r²SCAN+rVV10.", "zero_point_term_to_add_eV": {"r²SCAN+rVV10": -0.01}}, {"quantity": "reverse barrier", "definition": "The energy of the saddle less that of the path's end.", "eV": {"r²SCAN+rVV10": 0.8, "rev-vdW-DF2": 0.71, "RPBE": 0.66, "r²SCAN+rVV10 on a finer k-mesh": 0.8}, "agreement": "The slab's 2 methods with dispersion span 0.09 eV, or 11% of r²SCAN+rVV10's value.", "zero_point_term_to_add_eV": {"r²SCAN+rVV10": -0.03}}, {"quantity": "largest rise", "definition": "Each method's own largest rise from one state to a later one, between the reactants and the products, among the states that it calculated. In r²SCAN+rVV10 it's from the path's end to the products apart.", "eV": {"r²SCAN+rVV10": 2.19, "rev-vdW-DF2": 1.67, "RPBE": 0.89, "r²SCAN+rVV10 on a finer k-mesh": 2.15}, "agreement": "The slab's 2 methods with dispersion span 0.52 eV, or 24% of r²SCAN+rVV10's value.", "zero_point_term_to_add_eV": {"r²SCAN+rVV10": -0.03}}, {"quantity": "reaction energy", "definition": "The energy of the products apart less that of the surface before the step. It's negative where the step releases energy. The surface after is the lowest of 6 relaxed forms.", "eV": {"r²SCAN+rVV10": 1.44, "rev-vdW-DF2": 0.94, "RPBE": 0.12, "r²SCAN+rVV10 on a finer k-mesh": 1.41}, "agreement": "The slab's 2 methods with dispersion agree on the sign, and span 0.50 eV, or 35% of r²SCAN+rVV10's value. RPBE, without dispersion, has the same sign as r²SCAN+rVV10.", "zero_point_term_to_add_eV": {"r²SCAN+rVV10": -0.01}}, {"quantity": "reaction energy before anything leaves", "definition": "The energy of the path's end less that of the surface before the step. The path's end may not be the adsorbed product's lowest form.", "eV": {"r²SCAN+rVV10": -0.75, "rev-vdW-DF2": -0.73, "RPBE": -0.77, "r²SCAN+rVV10 on a finer k-mesh": -0.74}, "agreement": "The slab's 2 methods with dispersion agree on the sign, and span 0.02 eV, or 3% of r²SCAN+rVV10's value. RPBE, without dispersion, has the same sign as r²SCAN+rVV10.", "zero_point_term_to_add_eV": {"r²SCAN+rVV10": 0.02}}, {"quantity": "desorption energy of what leaves", "definition": "The energy of the products apart less that of the path's end. It includes the surface's relaxation afterwards, and no barrier to it was searched for. The path's end may not be the adsorbed product's lowest form.", "eV": {"r²SCAN+rVV10": 2.19, "rev-vdW-DF2": 1.67, "RPBE": 0.89, "r²SCAN+rVV10 on a finer k-mesh": 2.15}, "agreement": "The slab's 2 methods with dispersion agree on the sign, and span 0.52 eV, or 24% of r²SCAN+rVV10's value. RPBE, without dispersion, has the same sign as r²SCAN+rVV10.", "zero_point_term_to_add_eV": {"r²SCAN+rVV10": -0.03}}, {"quantity": "reaction energy to the lowest adsorbed product found", "definition": "The energy of the lowest adsorbed product of a separate search, to which no path was calculated, less that of the surface before the step. In it the adatom is on 3 terrace atoms, and has F at 1.64 Å (clear of the terrace), F at 1.79 Å (on 1 terrace atom) and F at 1.79 Å (on 1 terrace atom).", "eV": {"r²SCAN+rVV10": -0.82, "rev-vdW-DF2": -0.98, "RPBE": -1.1, "r²SCAN+rVV10 on a finer k-mesh": -0.84}, "agreement": "The slab's 2 methods with dispersion agree on the sign, and span 0.16 eV, or 20% of r²SCAN+rVV10's value. RPBE, without dispersion, has the same sign as r²SCAN+rVV10."}, {"quantity": "desorption energy from the lowest adsorbed product found", "definition": "The energy of the products apart less that of this adsorbed product. No barrier to it was searched for.", "eV": {"r²SCAN+rVV10": 2.26, "rev-vdW-DF2": 1.92, "RPBE": 1.22, "r²SCAN+rVV10 on a finer k-mesh": 2.25}, "agreement": "The slab's 2 methods with dispersion agree on the sign, and span 0.34 eV, or 15% of r²SCAN+rVV10's value. RPBE, without dispersion, has the same sign as r²SCAN+rVV10."}], "rate_constants": {"about": "log₁₀ of rates in s⁻¹ over one saddle at one site, by harmonic transition-state theory. Each takes its method's energies, and r²SCAN+rVV10's quantum vibrations of the atoms that the zero-point terms cover, with those under 50 cm⁻¹ raised to that. The spread is that of the methods with dispersion. It isn't the whole error, since tunnelling, other paths, anharmonic motion and the other atoms' entropy are left out. None is given where a barrier is too low for the theory, or from a molecule that the method binds by under 3kT. They haven't been checked against measurements, and aren't rates of growth or etching.", "tables": [{"of": "Backwards from the path's end over the saddle.", "rates": [{"celsius": 25, "log10_per_second": {"r²SCAN+rVV10": 0.0, "rev-vdW-DF2": 1.6, "RPBE": 2.4}, "spread_in_decades": 1.6}, {"celsius": 250, "log10_per_second": {"r²SCAN+rVV10": 5.8, "rev-vdW-DF2": 6.7, "RPBE": 7.2}, "spread_in_decades": 0.9}, {"celsius": 600, "log10_per_second": {"r²SCAN+rVV10": 8.9, "rev-vdW-DF2": 9.4, "RPBE": 9.7}, "spread_in_decades": 0.5}]}]}, "notes": ["In the surface after the step the other adsorbed F atoms are in the lowest arrangement that was relaxed for this record, so the energies to the gas include their rearranging."], "states": {"about": "All of these are r²SCAN+rVV10's, unless a key names another method. An atom's number is its place in the cell, and a bonded neighbour is any atom within about 1.3 times the sum of the covalent radii, which at a saddle can be a mere contact. Energies count from the surface before the step, with any arriving gas far away. An imaginary wavenumber is from DFT's curvature along a direction that the optimiser's model gave, so its size is a lower limit. Where a molecule has no bound empty level, its LUMO is a state of its box. The dipole is the whole cell's, and is positive where its positive end is on top.", "in_order": [{"state": "the surface before the step", "is": "a minimum", "energy_eV": 0.0, "lengths_Å": {"Al65–F69": 3.72}, "bonded_neighbours_Å": {"Al65": "F66 1.64, F67 1.77, Ni49 2.43, Ni51 2.44, Al57 2.66, Al64 2.83", "F69": "Al63 1.72"}, "bader_charges_e": {"Al65": 2.14, "F69": -0.87}, "work_function_eV": 5.69, "dipole_e_Å": -0.33}, {"state": "the path's start", "is": "a minimum", "energy_eV": 0.0, "lengths_Å": {"Al65–F69": 3.72}}, {"state": "the saddle", "is": "a saddle", "energy_eV": 0.05, "lengths_Å": {"Al65–F69": 3.08}, "imaginary_wavenumber_per_cm": 67, "bonded_neighbours_Å": {"Al65": "F66 1.64, F67 1.76, Ni49 2.29, Ni51 2.81, Al57 2.70, Al64 2.94", "F69": "Al63 1.69"}, "bader_charges_e": {"Al65": 2.21, "F69": -0.89}, "work_function_eV": 5.8, "dipole_e_Å": -0.39}, {"state": "the path's end", "is": "a minimum", "energy_eV": -0.75, "lengths_Å": {"Al65–F69": 1.79}, "bonded_neighbours_Å": {"Al65": "F66 1.64, F67 1.79, F69 1.79, Ni49 2.33, Al63 2.79, Al57 2.83", "F69": "Al65 1.79, Al63 1.88"}, "bader_charges_e": {"Al65": 2.45, "F69": -0.95}, "work_function_eV": 5.56, "dipole_e_Å": -0.27, "other_bonds_since_the_reactants": "Ni52–F71 and Al63–Al65 formed, and Ni51–Al65 and Al64–Al65 parted"}, {"state": "the surface after the step", "is": "a minimum", "work_function_eV": 5.01, "dipole_e_Å": 0.01}, {"state": "the leaving gas", "is": "a molecule of AlF₃", "lengths_Å": {"Al65–F69": 1.63}, "bonded_neighbours_Å": {"Al65": "F67 1.63, F69 1.63, F66 1.63", "F69": "Al65 1.63"}, "bader_charges_e": {"Al65": 2.6, "F69": -0.87}, "homo_lumo_gap_eV": {"r²SCAN+rVV10": 8.18}}]}, "structures": {"about": "Positions in Å of the reacting groups and the atoms that hold them, with the vacuum along +z. The minima and saddles are r²SCAN+rVV10's. The slab is periodic in its plane, so two bonded atoms may be printed a cell apart.", "the path's start": "Ni49 2.91 3.98 11.93; Ni51 5.71 3.98 11.92; Al57 4.39 6.09 12.18; Al63 1.43 5.95 12.20; Al64 4.22 1.97 12.02; Al65 4.29 4.07 13.92; F66 4.30 3.37 15.40; F67 4.35 5.84 14.06; F69 1.97 6.94 13.51", "the saddle": "Ni49 2.89 3.96 11.90; Ni51 5.70 3.99 11.92; Al57 4.38 6.09 12.21; Al63 1.45 5.98 12.30; Al64 4.23 1.98 12.04; Al65 3.80 4.13 13.99; F66 3.81 3.41 15.46; F67 4.32 5.81 14.09; F69 1.58 6.26 13.96", "the path's end": "Ni49 2.80 3.97 11.92; Ni51 5.79 4.00 11.87; Al57 4.37 5.97 12.26; Al63 1.39 6.05 12.22; Al64 4.21 2.04 12.08; Al65 2.79 4.60 14.16; F66 2.72 3.78 15.57; F67 4.16 5.76 14.12; F69 1.55 5.90 14.09"}, "run_times": ["search for an adatom's site with the learned potential PET-MAD and D3(BJ), 2 runs (71 atoms): 459 to 481 s each on 16 vCPUs (AMD EPYC, Intel Xeon).", "r²SCAN+rVV10 relaxation, with the learned potential PET-MAD choosing the steps, 13 runs (67 to 71 atoms): 75 to 239 s each on 16 vCPUs (AMD EPYC, Intel Xeon).", "r²SCAN+rVV10 single point, with a search for lower electronic states, 18 runs (67 to 71 atoms): 310 to 1,419 s each on 16 vCPUs (AMD EPYC, Intel Xeon).", "r²SCAN+rVV10 relaxations of a molecule in the DFT code, from several shapes and spins (4 atoms): 71 s on 8 vCPUs (AMD EPYC).", "starts for a second search with the learned potential PET-MAD and D3(BJ), 2 runs (71 atoms): 235 to 279 s each on 8 vCPUs (AMD EPYC, Intel Xeon).", "searches for saddles and their ends with a learned potential, and not DFT, 2 runs (71 atoms): 10 to 16 s each on one shared H100.", "single points on a second search's paths with the learned potential PET-MAD and D3(BJ), 2 runs (71 atoms): 90 to 105 s each on 4 vCPUs (AMD EPYC).", "search for the step's paths with the learned potential PET-MAD and D3(BJ), 2 runs (71 atoms): 636 to 1,191 s each on 16 vCPUs (AMD EPYC).", "r²SCAN+rVV10 search for saddles and their ends in the DFT code, with the learned potential PET-MAD choosing the steps (71 atoms): 1,526 s on 16 vCPUs (AMD EPYC).", "relaxations with the learned potential PET-MAD and D3(BJ) (67 atoms): 774 s on 8 vCPUs (Intel Xeon).", "r²SCAN+rVV10 relaxation of a molecule in the DFT code, with the learned potential PET-MAD choosing the steps, 2 runs (4 atoms): 25 to 28 s each on 8 vCPUs (AMD EPYC, Intel Xeon).", "r²SCAN+rVV10 single point of a molecule in the DFT code, with a search for lower electronic states, 3 runs (4 atoms): 24 to 31 s each on 8 vCPUs (AMD EPYC, Intel Xeon).", "rev-vdW-DF2 single point of a molecule in the DFT code, with a search for lower electronic states (4 atoms): 16 s on 8 vCPUs (Intel Xeon).", "RPBE single point of a molecule in the DFT code, with a search for lower electronic states (4 atoms): 8 s on 8 vCPUs (Intel Xeon).", "rev-vdW-DF2 single point, with a search for lower electronic states, 2 runs (71 atoms): 192 to 342 s each on 16 vCPUs (AMD EPYC).", "RPBE single point, with a search for lower electronic states, 2 runs (71 atoms): 130 to 236 s each on 16 vCPUs (AMD EPYC, Intel Xeon).", "rev-vdW-DF2 single points on 3 structures in the DFT code, with a search for lower electronic states (71 atoms): 1,243 s on 16 vCPUs (Intel Xeon Platinum 8488C).", "RPBE single points on 3 structures in the DFT code, with a search for lower electronic states (71 atoms): 889 s on 16 vCPUs (Intel Xeon).", "r²SCAN+rVV10 single points on 3 structures in the DFT code, with a search for lower electronic states (71 atoms): 3,805 s on 16 vCPUs (Intel Xeon).", "r²SCAN+rVV10 force constants by finite differences in the DFT code, 4 runs (67 to 71 atoms): 667 to 1,720 s each on 16 vCPUs (AMD EPYC, Intel Xeon).", "r²SCAN+rVV10 force constants by finite differences in the DFT code (4 atoms): 77 s on 8 vCPUs (AMD EPYC)."]}